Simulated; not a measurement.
{"property": "capture of carriers at a defect's level", "host": "zinc-blende GaAs", "formula": "GaAs", "space_group": "F-43m", "defect": "As on a site of Ga next to Zn on a site of Ga", "symbol": "As_Ga–Zn_Ga", "level": "(0/-1)", "series": ["Capture at the levels of As_Ga–Zn_Ga in zinc-blende GaAs", "Capture at the (0/-1) level of As_Ga in zinc-blende GaAs, alone and with a neighbouring defect", "Capture at the (0/-1) level of Zn_Ga in zinc-blende GaAs, alone and with a neighbouring defect"], "method": "Every value is calculated by DFT, and not measured, in our plane-wave PAW DFT code. Each is under its method's name: the screened hybrid HSE06; DD-r²SCAN, which is r²SCAN with a share of 1/ε∞ = 0.086 of unscreened exact exchange; the middle-range hybrid HISS; or plain r²SCAN, whose gap is too narrow. The cell has 216 sites, on r²SCAN's lattice, with one mean-value k-point and smooth cutoffs centred on 300 eV (HSE06 and HISS) and 360 eV (DD-r²SCAN and r²SCAN). The defect's runs and the band edges take large frozen cores for As. Each charge's start came from a search of many sites, shapes and spins in r²SCAN and HSE06, on an earlier build. HSE06 relaxed those starts. To find two states that a downhill path joins, one charge's structure is then given the other charge and relaxed. Each method relaxed both states at those spins, and followed each along the line through the minima, with closed shells kept unpolarised. Lower electronic states were searched for at both minima's structures, and not at the other points. The points take a looser SCF tolerance than the default, which moved a test's energy by under 0.2 meV. Where the carrier leaves its orbital on the defect, the difference of the two curves is extended as a straight line. Levels have Kumagai and Oba's correction (Phys. Rev. B 89, 195205), and count from that method's own band edges. The ions beyond the cell are added, as a second vibration that a point charge displaces, to the relaxation energies, Huang–Rhys factors, light, barriers and cross-sections. Cross-sections follow Alkauskas, Yan and Van de Walle (Phys. Rev. B 90, 075202), on each method's anharmonic curves. All take HSE06's electron–phonon coupling with the bands within 26 meV of the edge, uncorrected for the cell's charge, and a point charge's Sommerfeld factor at HSE06's harmonic mean mass. That analysis is by our own code. There is no spin–orbit coupling, dispersion term, vibrational entropy or narrowing of the gap by vibrations.", "lab_check": {"result": "This kind missed most of the marks that were set before it was compared with measurements. Only its levels passed. The figures are HSE06's, mostly for Si, Ge and GaN, and no gate oxide or silicon nitride was checked.", "levels": "Passed in HSE06 and DD-r²SCAN, and missed in the other two. 55 of 57 were found, and missed by 0.13 eV on average (10% of the gap), and by up to 0.67. DD-r²SCAN's missed by 0.13, HISS's by 0.18 and r²SCAN's by 0.28. Differences within a host missed by 0.14 eV, which is 90% of their mean size, though those over 0.2 eV had the right sign in 93% of pairs. The only three in oxides (Ga₂O₃ and ZnO) were all about 0.4 eV too shallow (34 to 71% of their depth). HSE06's gaps of GaN and AlN are 8% too narrow, and the other hybrids' 5 to 16% too wide. Oxides' gaps may be further off.", "relaxation_energies": "Missed. 20 were too large by 0.17 eV on average (53% of the measured mean), as an offset and not a factor, and the other hybrids' were larger still. In GaN about 0.07 eV of that comes from how the measured ones are defined. Changes within a host were good to 28%, and those over 0.1 eV had the right sign in 96% of pairs. Ten phonon energies were 37% too low, largely as they leave out the ions beyond the cell.", "light": "Missed. All 16 energies were too low, by 0.45 eV on average (17%; DD-r²SCAN's missed by 12% and HISS's by 11%) and by up to 1.3 in ZnO, though changes over 0.2 eV within a host all had the right sign. Ten widths in GaN were within 11% on average, but their order was unreliable.", "cross_sections": "Missed badly. 30 of 44 got a value. The 16 that release under three times their relaxation energy were off by a median factor of 10, and by up to 10⁵. The other 14 were off by a median factor of about 6,000, and by up to 10¹⁰ or more, nearly all too low, as were all 7 at attractive centres.", "barriers": "Missed. The cross-sections' own had a value for only 11, which missed by 0.02 eV on average, or as much as their size. Of the 16 classical barriers on the curves, 8 were under 0.1 eV, and the rest were 0.12 to 2.3 eV. So a high barrier or a small cross-section here doesn't show that the real capture is slow."}, "known_error": "A random sample, of 69 levels of 25 defects, was repeated in HSE06 in a cell about twice as large, at one k-point. In gaps over 2 eV the levels moved by 0.3% of the gap on average, the relaxation energies by 1.5% of their mean and the barriers by 5% of theirs. In narrower gaps those were 1.3%, 7% and 27%, the last mostly in a few cases. Cross-sections typically moved under twofold, but at worst by over 10⁵ (in Ge). By the later, fuller set of those repeats, about one in nine distances between the minima, and one in seven Huang–Rhys factors, moved by 10% or more. Searching 26 crossings in all coordinates changed their barriers by about 20% of their mean, and lowered 5 by over 0.1 eV. In a small cell, VASP's HSE06 repeated 172 sums of the two relaxation energies to 0.3% of their mean in the wider gaps, and to 0.5% in the narrower. In one more it ended in another electronic state, and was 55% higher. A barrier that rests on an extended curve is rough. Searching 61 defects again, with three times the random moves, found a lower state at 7 of their 183 stable charges (4%).", "definitions": "Q is the mass-weighted distance along the straight line from the higher charge's minimum (x = 0) to the lower's (x = 1). A charge's relaxation energy is its energy at the other's structure above its own minimum. Its phonon energy is from the cell's curvature along Q about that minimum, and its Huang–Rhys factor counts the phonons in its relaxation. A barrier on the curves is the least classical energy at which the two states meet, with the carrier at its band's edge. Tunnelling or a crossing off the line can make a real activation energy far lower, and a repulsive centre's field adds to it. Marcus's is (released − λ)²/4λ, for the mean relaxation energy λ, where the two are within twofold. A capture is inverted if it releases more than the final charge's relaxation energy. Light's energies are vertical ones, between the level and that band's edge. They're given where they lie in the gap and both charges keep the carrier on the defect, and don't show that it glows. A width is at half height, for a Gaussian. It takes one vibration along the line for all those in the cell, and so is narrower than they would give wherever soft and stiff ones both take part. A cross-section is for direct capture by many phonons alone, into one final structure, and is the coefficient over √(3kT/m), with the density-of-states mass. It leaves out capture through excited or hydrogen-like states, other vibrations, Auger capture and light, so a real one can be far larger. The carrier is taken to be in its band, though many oxides trap holes by themselves. A host's atom between the sites, with an empty site beside it, has sometimes just swung aside by about 1 Å, with its bonds whole. A small v is a vacancy.", "notes_with_values_in_HSE06_unless_they_name_another_method": ["Some of these results are doubtful; see the notes after them."], "band_gap_eV": {"HSE06": 1.35, "DD-r²SCAN": 1.35, "HISS": 1.72, "r²SCAN": 0.96}, "level_above_valence_band_eV": {"HSE06": 1.08, "DD-r²SCAN": 1.06, "HISS": 1.3, "r²SCAN": 0.83}, "distance_between_the_minima_u½Å": {"HSE06": 2.04, "DD-r²SCAN": 1.91, "HISS": 1.97, "r²SCAN": 1.89}, "longest_move_of_an_atom_Å": {"HSE06": 0.08, "DD-r²SCAN": 0.08, "HISS": 0.08, "r²SCAN": 0.07}, "part_of_each_relaxation_energy_from_ions_beyond_the_cell_eV": 0.01, "states": [{"charge": 0, "net_spin_μB": 1, "structure_in_HSE06": "One As lies on a 4-fold site of Ga, with 4 As at 2.49 to 2.55 Å. One Zn lies on a 4-fold site of Ga, with 4 As at 2.43 to 2.48 Å. Those two atoms are 4.04 Å apart.", "relaxation_energy_eV": {"HSE06": 0.13, "DD-r²SCAN": 0.12, "HISS": 0.14, "r²SCAN": 0.11}, "phonon_energy_meV": {"HSE06": 15, "DD-r²SCAN": 16, "HISS": 16, "r²SCAN": 15}, "Huang_Rhys_factor": {"HSE06": 8.1, "DD-r²SCAN": 7.4, "HISS": 8.0, "r²SCAN": 7.0}}, {"charge": -1, "net_spin_μB": 0, "structure_in_HSE06": "One As lies on a 4-fold site of Ga, with 4 As at 2.52 to 2.61 Å. One Zn lies on a 4-fold site of Ga, with 4 As at 2.44 to 2.46 Å. Those two atoms are 4.06 Å apart.", "relaxation_energy_eV": {"HSE06": 0.13, "DD-r²SCAN": 0.12, "HISS": 0.14, "r²SCAN": 0.11}, "phonon_energy_meV": {"HSE06": 15, "DD-r²SCAN": 16, "HISS": 17, "r²SCAN": 15}, "Huang_Rhys_factor": {"HSE06": 7.8, "DD-r²SCAN": 7.1, "HISS": 7.9, "r²SCAN": 6.7}}], "electron_capture": {"reaction": "As_Ga–Zn_Ga(0) + e⁻ → As_Ga–Zn_Ga(-1)", "centre": "neutral", "energy_released_eV": {"HSE06": 0.27, "DD-r²SCAN": 0.29, "HISS": 0.42, "r²SCAN": 0.13}, "barrier_on_the_curves_eV": {"HSE06": 0.04, "DD-r²SCAN": 0.06, "HISS": 0.15, "r²SCAN": 0.0}, "Marcus's_barrier_eV": {"HSE06": 0.04, "DD-r²SCAN": 0.06, "HISS": 0.14, "r²SCAN": 0.0}, "emitted_light_eV": {"HSE06": 0.14, "DD-r²SCAN": 0.17, "HISS": 0.28}, "its_width_at_0_K_eV": {"HSE06": 0.11, "DD-r²SCAN": 0.11, "HISS": 0.12}, "absorbed_light_that_frees_the_carrier_eV": {"HSE06": 0.4, "DD-r²SCAN": 0.41, "HISS": 0.55, "r²SCAN": 0.25}, "direct_multiphonon_cross_section_at_300_K_cm²": {"HSE06": 9.7e-15, "DD-r²SCAN": 5.1e-15, "HISS": 4e-16, "r²SCAN": 2e-14}, "its_range_among_the_hybrids_in_decades": 1.4, "in_HSE06": {"coupling_eV_per_u½Å": 0.03, "coupling_taken_at": "As_Ga–Zn_Ga(-1)", "Sommerfeld_factor_at_300_K": 1.0, "coefficient_at_300_K_cm³_per_s": 4.6e-07, "cross_section_cm²": {"150 K": 6.2e-15, "450 K": 1.1e-14}, "its_activation_energy_near_300_K_eV": 0.01}}, "hole_capture": {"reaction": "As_Ga–Zn_Ga(-1) + h⁺ → As_Ga–Zn_Ga(0)", "centre": "attractive", "energy_released_eV": {"HSE06": 1.08, "DD-r²SCAN": 1.06, "HISS": 1.3, "r²SCAN": 0.83}, "barrier_rests_on_an_extended_curve_in": "DD-r²SCAN and r²SCAN", "barrier_on_the_curves_eV": {"HSE06": 2.06, "DD-r²SCAN": 2.1, "HISS": "over 2.5", "r²SCAN": 1.2}, "Marcus's_barrier_eV": {"HSE06": 1.77, "DD-r²SCAN": 1.79, "HISS": 2.44, "r²SCAN": 1.14}, "emitted_light_eV": {"HSE06": 0.95, "DD-r²SCAN": 0.93, "HISS": 1.16, "r²SCAN": 0.71}, "its_width_at_0_K_eV": {"HSE06": 0.11, "DD-r²SCAN": 0.11, "HISS": 0.12, "r²SCAN": 0.11}, "absorbed_light_that_frees_the_carrier_eV": {"HSE06": 1.21, "DD-r²SCAN": 1.18, "HISS": 1.44, "r²SCAN": 0.94}, "doubts_on_the_cross_section": "In HSE06 the capture releases over three times its relaxation energy, where one vibration gives far too little, and other routes usually take over. An attractive centre often captures much faster through its hydrogen-like states.", "direct_multiphonon_cross_section_at_300_K_cm²": {"HSE06": "under 1e-24", "DD-r²SCAN": "under 1e-24", "HISS": "under 1e-24", "r²SCAN": "under 1e-24"}, "in_HSE06": {"coupling_eV_per_u½Å": 0.0016, "coupling_taken_at": "As_Ga–Zn_Ga(0)", "Sommerfeld_factor_at_300_K": 4.5}}, "agreement_between_methods": {"the_level_lies": {"in the gap's upper half": "HSE06, DD-r²SCAN, HISS and r²SCAN"}, "the_lower_barrier_on_the_curves_is": {"the electron's": "HSE06, DD-r²SCAN, HISS and r²SCAN"}, "the_electron's_capture_is": {"inverted": "HSE06, DD-r²SCAN, HISS and r²SCAN"}, "the_hole's_capture_is": {"inverted": "HSE06, DD-r²SCAN, HISS and r²SCAN"}, "range_of_λ_among_the_hybrids_as_percent_of_its_mean": 12}, "atoms_in_HSE06": {"orbital_that_takes_the_carrier": "By Löwdin's projections at x = 0.5 and one k-point, which can make like atoms differ, it has 15% on As8 (mostly p), 15% on As7 (mostly p), 15% on As1 (mostly s), 14% on As6 (mostly p) and 8% on As5 (mostly p), and 11% on the half of the atoms that is furthest from the defect.", "bonds_and_near_distances_that_change_most_Å_from_0_to_-1": ["As7–As1 2.554 → 2.609", "As8–As1 2.555 → 2.609", "As6–As1 2.540 → 2.592", "Ga2–As7 2.479 → 2.439", "As8–Ga1 2.479 → 2.439", "Ga3–As7 2.465 → 2.426"], "columns": "atom | place at x = 0, in Å from the defect's middle | move to x = 1, in Å | moments at x = 0 and 1, in μB | Bader charges likewise", "nearest_atoms": ["As1 | 1.43 0.03 1.43 | 0.03 -0.03 0.03 | 0.08 0.00 | 0.15 0.25", "Zn1 | -1.43 -0.03 -1.43 | 0.02 0.01 0.02 | 0.00 0.00 | 0.60 0.61", "As2 | -0.01 -1.39 -2.85 | 0.00 -0.01 0.01 | 0.00 0.00 | -0.80 -0.81", "As3 | -2.85 -1.39 -0.01 | 0.01 -0.01 0.00 | 0.00 0.00 | -0.80 -0.81", "As4 | -2.82 1.43 -2.82 | 0.01 -0.01 0.01 | 0.01 0.00 | -0.80 -0.81", "As5 | -0.02 1.44 -0.02 | 0.02 -0.02 0.02 | 0.09 0.00 | -0.57 -0.62", "As6 | 2.88 1.52 2.88 | 0.02 0.07 0.02 | 0.15 0.00 | -0.61 -0.70", "As7 | -0.09 -1.44 2.87 | -0.07 -0.03 0.03 | 0.16 0.00 | -0.61 -0.70", "As8 | 2.87 -1.44 -0.09 | 0.03 -0.03 -0.07 | 0.16 0.00 | -0.61 -0.70", "Ga1 | 1.37 -2.84 -1.49 | 0.03 -0.01 -0.01 | 0.01 0.00 | 0.81 0.81", "Ga2 | -1.49 -2.84 1.37 | -0.01 -0.01 0.03 | 0.01 0.00 | 0.81 0.81", "Ga3 | -1.46 0.05 4.27 | -0.02 -0.03 0.01 | 0.01 0.00 | 0.81 0.81"]}, "curves_in_HSE06": {"columns": "x | Q in u½Å | the cell's energy in eV above its own minimum, of As_Ga–Zn_Ga(0) | of As_Ga–Zn_Ga(-1). Brackets mark a point that the curve leaves out, as one charge's electrons are changing their state there or before it, and a dash one that wasn't obtained.", "points": ["-4.97 | -10.16 | 2.596 | (3.368)", "-3.62 | -7.39 | 1.395 | (2.095)", "-2.34 | -4.78 | 0.592 | 1.145", "-1.11 | -2.27 | 0.136 | 0.479", "0.00 | 0.00 | 0.000 | 0.112", "0.25 | 0.51 | 0.007 | 0.063", "0.50 | 1.02 | 0.029 | 0.028", "0.75 | 1.53 | 0.065 | 0.007", "1.00 | 2.04 | 0.115 | 0.000", "2.11 | 4.31 | 0.518 | 0.145", "3.24 | 6.62 | 1.235 | 0.608", "4.37 | 8.94 | 2.263 | 1.404", "5.56 | 11.37 | 3.666 | 2.600"]}, "host_crystal": {"primitive_cell_Å": ["2.8340 -2.8341 0.0000", "-2.8340 0.0000 -2.8340", "2.8340 2.8341 0.0000"], "supercell_matrix": [[3, 6, 3], [3, 0, 3], [3, 0, -3]], "nearest_image_Å": 17, "means_over_directions_in_r²SCAN": {"optical_permittivity": 11.67, "static_permittivity": 13.6, "mean_longitudinal_optical_phonon_meV": 36}, "masses_of_one_band_and_valley_in_HSE06": {"electron": {"density_of_states": 0.061, "harmonic_mean": 0.061}, "hole": {"density_of_states": 0.58, "harmonic_mean": 0.13}}}, "notes_on_the_results": {"notes_with_values_in_HSE06_unless_they_name_another_method": ["In this host bonds that should be equal can come out slightly unequal. "]}, "run_times": ["HSE06 relaxation and search for lower electronic states in our DFT code, 3 runs (216 atoms): 24 to 31 s each on one H100.", "HSE06 in our DFT code: both charges' relaxations, the points of both curves, and the searches for lower electronic states (216 atoms): 240 s on one H100.", "HSE06 relaxation of the perfect supercell, and band edges in the primitive cell, in our DFT code (216 atoms): 13 s on one H200.", "HSE06 electron–phonon couplings with the band edges in our DFT code (216 atoms): 169 s on one H100.", "DD-r²SCAN in our DFT code: both charges' relaxations, the points of both curves, and the searches for lower electronic states (216 atoms): 351 s on one H100.", "DD-r²SCAN relaxation of the perfect supercell, and band edges in the primitive cell, in our DFT code (216 atoms): 17 s on one H100.", "HISS in our DFT code: both charges' relaxations, the points of both curves, and the searches for lower electronic states (216 atoms): 297 s on one H100.", "HISS relaxation of the perfect supercell, and band edges in the primitive cell, in our DFT code (216 atoms): 24 s on one H100.", "r²SCAN in our DFT code: both charges' relaxations, the points of both curves, and the searches for lower electronic states (216 atoms): 2,221 s on 32 vCPUs (Intel Xeon 6975P-C).", "r²SCAN relaxation of the perfect supercell, and band edges in the primitive cell, in our DFT code (216 atoms): 34 s on 32 vCPUs (AMD EPYC)."]}